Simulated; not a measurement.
{"formula": "CaAu2GeS4", "space_group": "I222", "property": "electric field gradients and quadrupole couplings", "method": {"name": "r²SCAN+rVV10", "program": "dft", "known_error": "These runs use's own PAW data, which differ from the ground state's."}, "notes": ["The gradients are for atoms at rest. Vzz is the tensor's principal value of largest size. A coupling is the size of eQVzz/h, for the isotope's tabulated quadrupole moment Q (Stone, IAEA, INDC(NDS)-0833, 2021).", "Spin–orbit coupling is left out, which can move the gradients at and beside Au. In our tests it moved some heavy elements' by next to nothing, and Bi's in Bi₂Se₃ by over half.", "The remaining notes are on the crystal's structure and ground state.", "The gap in r²SCAN+rVV10 is typically 20 to 30% too narrow, by our tests."], "caution": "Some of these results are doubtful; see the notes after them.", "structure": {"cell": {"a": 6.297, "b": 6.92, "c": 8.454}, "sites": [["Ca", "2a", 0, 0, 0], ["Au", "4h", 0.5, 0.2836, 0], ["Ge", "2d", 0, 0.5, 0], ["S", "8k", 0.1973, 0.3074, 0.1552]], "relaxed_in": "r²SCAN+rVV10", "starting_structure": "a calculated one from the Alexandria database"}, "values": {"sites": {"Ca": {"Vzz_1e21_V_per_m2": -3.55, "asymmetry": 0.16, "isotope": "43Ca", "quadrupole_coupling_size_MHz": 3.5, "highest_NQR_line_MHz": 0.748}, "Au": {"Vzz_1e21_V_per_m2": -47.8, "asymmetry": 0.01, "Vzz_axis": "towards a neighbouring S", "isotope": "197Au", "quadrupole_coupling_size_MHz": 632, "highest_NQR_line_MHz": 316}, "Ge": {"Vzz_1e21_V_per_m2": -0.63, "asymmetry": 0.96, "isotope": "73Ge", "quadrupole_coupling_size_MHz": 2.97, "highest_NQR_line_MHz": 0.455}, "S": {"Vzz_1e21_V_per_m2": -12.7, "asymmetry": 0.91, "isotope": "33S", "quadrupole_coupling_size_MHz": 21.4, "highest_NQR_line_MHz": 12.1}}}, "ground_state": {"method": "r²SCAN+rVV10", "program": "dft", "energy_above_hull_meV_per_atom": 59, "magnetic_order": "none"}, "notes_on_the_results": {"notes": ["Among the atoms of Au, Vzz lies along 2 different directions.", "By Löwdin's projections in the DFT code, Au's d orbitals hold 9.69 electrons, and dxy + dx²−y² − (dxz + dyz)/2 − dz² is +0.22, with z along the axis of Vzz. These counts move charge from anions to cations, so they compare only between sites with like neighbours, and to about 0.03 electron. A positive imbalance makes Vzz more positive, but uneven p orbitals, which aren't counted, often outweigh it.", "The gradient at Au is less sure than the known error says. Those of linear gold(I) were 11 to 38% too small, and those of square-planar gold(III) up to 1.9 mm/s off, most of all where the measured one is near zero.", "Where the asymmetry is near 1, Vzz's sign and axis say little."]}, "run_times": {"this_property": ["r²SCAN+rVV10 single point with electric field gradients (8 atoms, 6×6×6 k-mesh): 47 s on 4 vCPUs (Intel Xeon).", "r²SCAN+rVV10 single point (8 atoms, 6×6×6 k-mesh): 21 s on 4 vCPUs (AMD EPYC).", "Together these used 4.5 vCPU-minutes."]}}